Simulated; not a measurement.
{"formula": "Cu3CrF8", "space_group": "C2", "property": "band gap", "method": {"name": "HSE06, without phonons or spin–orbit coupling", "program": "dft", "known_error": "In our tests on 44 magnetic insulators of 3d metals, HSE06 missed the measured gap, mostly an edge of absorption, by 0.7 eV on average, and was usually too wide."}, "notes": ["The least direct gap is taken within one spin.", "HSE06's band edges were sought on its k-mesh, at points where the ground state's bands lie at or near their edges, and where its own levels pointed to a narrower gap. So a place that symmetry doesn't fix is usually taken from those bands, and is only rough.", "HSE06 can hold up moments and open a false gap in a compound that is really a metal, as many with one d electron or a mixed valence are.", "Coordinates of k are in the reciprocal axes of the conventional cell.", "The remaining notes are on the crystal's structure and ground state.", "r²SCAN+U can choose the wrong magnetic order, or give one to a crystal that really has none.", "With a U, an order of the d orbitals can distort a crystal far more than it really does."], "caution": "The crystal's structure or ground state is in some doubt; see the notes after the results.", "values": {"band_gap_eV": 0.07, "gap_type": "indirect", "valence_top_at": "zone-boundary point k = (0.5, 0.5, 0)", "conduction_bottom_at": "near k = (0.38, 0, 0.4)", "least_direct_gap_eV": 0.15, "least_direct_gap_at": "near k = (0.45, 0, 0.22)", "sizes_of_the_largest_moments_within_atomic_spheres_μB": {"Cr": 2.41, "Cu": 0.81}}, "structure": {"cell": {"a": 5.27, "b": 9.763, "c": 6.035, "beta": 93.07}, "sites": [["Cu", "2a", 0, 0, 0], ["Cu", "4c", 0.2415, 0.2507, 0.7566], ["Cr", "2b", 0, 0.9875, 0.5], ["F", "2a", 0, 0.1974, 0], ["F", "2a", 0, 0.7995, 0], ["F", "2b", 0, 0.1877, 0.5], ["F", "2b", 0, 0.7913, 0.5], ["F", "4c", 0.2253, 0.003, 0.7585], ["F", "4c", 0.235, 0.4741, 0.6978]], "relaxed_in": "r²SCAN+U (U = 1 eV on Cr)", "starting_structure": "a calculated one from the Alexandria database"}, "ground_state": {"method": "r²SCAN+U", "program": "dft", "energy_above_hull_meV_per_atom": 98, "band_gap_eV": 0.0, "magnetic_order": "ferrimagnetic"}, "notes_on_the_results": {"notes": ["Both edges belong to the majority spin.", "The remaining notes are on the crystal's structure and ground state.", "The crystal's relaxation began in space group C222 with 12 atoms in the primitive cell, and didn't keep that symmetry.", "The crystal comes out as a metal with its U, which suits insulators: a U favours moments, and an order of charges or orbitals that would open a gap can be missed."]}, "run_times": {"this_property": ["HSE06 single point with band energies, 5 runs (12 atoms, 90 k-points, spin-polarised): from 72 s (bands at 11 k-points) to 85 s (bands at 14 k-points) on 16 vCPUs (AMD EPYC), summing to 6.5 min.", "PBEsol+U single point, 2 runs (12 atoms, 3×3×3 k-mesh, spin-polarised): 11 to 12 s each on 4 vCPUs (AMD EPYC).", "PBEsol+U search for the lowest filling of the orbitals (12 atoms, 3×3×3 k-mesh, spin-polarised, light settings): 29 s on 4 vCPUs (AMD EPYC).", "Together these used 1.8 vCPU-hours."]}}